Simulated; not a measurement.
{"formula": "AgSO3F", "space_group": "P2_1", "property": "Seebeck coefficient against doping and temperature", "of": {"carriers": "electrons"}, "method": {"name": "Boltzmann equation at a constant relaxation time, on r²SCAN's bands with spin–orbit coupling", "program": "The DFT code and BoltzTraP2 26.3.1", "known_error": "In our only tests with gaps over 1 eV in r²SCAN, on three oxides and TiCoSb, whose gaps reach 2.2 eV, it fell short of all 14 measured coefficients, typically by a third. Our checks add no k-points between the lines that a note describes, so a value can occasionally be off by several times what they show, above all where many bands cross near an edge, as in a supercell."}, "notes": ["Each mass is that of one parabolic band with as many electrons and the same conductivity or Seebeck coefficient.", "The values without an axis are for grains of all orientations side by side. In so low a symmetry the axes are the conductivity's principal ones, which are found anew at each doping and temperature.", "While one sign of carrier conducts, the coefficient depends on how the relaxation time changes with energy, and not on its length. The second set of values has scattering in proportion to the density of states, which in doped crystals missed measurements by more, nearly always falling short, and sometimes had the wrong sign.", "The highest power factor is sought among the dopings of 10¹⁷ to 10²¹ per cm³ that give the coefficient the carriers' own sign, and leave the Fermi level within 0.5 eV of the gap.", "Doping only moves the Fermi level in the static crystal's bands, which is crude at 10²¹ per cm³. Phonon drag and polarons are left out, and whether the crystal can be so doped or so heated isn't calculated.", "The remaining notes are on the crystal's structure and ground state.", "r²SCAN puts Cu's and Ag's filled d levels too high, so such a compound's gap is typically 0.8 to 1.5 eV too narrow, and can close."], "structure": {"cell": {"a": 5.402, "b": 8.205, "c": 7.57, "beta": 94.94}, "sites": [["Ag", "2a", 0.2074, 0, 0.1942], ["Ag", "2a", 0.2076, 0.5253, 0.2227], ["S", "2a", 0.2742, 0.2844, 0.6511], ["S", "2a", 0.3231, 0.7619, 0.8228], ["O", "2a", 0.0593, 0.2676, 0.7523], ["O", "2a", 0.2156, 0.6151, 0.8896], ["O", "2a", 0.2201, 0.9144, 0.8791], ["O", "2a", 0.2632, 0.4164, 0.5261], ["O", "2a", 0.4067, 0.2599, 0.1705], ["O", "2a", 0.488, 0.7646, 0.2457], ["F", "2a", 0.2396, 0.7582, 0.6177], ["F", "2a", 0.2587, 0.1233, 0.5315]], "relaxed_in": "r²SCAN", "starting_structure": "a calculated one from the Materials Project"}, "values": {"net_doping_per_cm3": [1e+18, 1e+19, 1e+20, 1e+21], "seebeck_coefficient_microvolt_per_K": {"300 K": [-414, -222, -73, null], "600 K": [-503, -308, -131, null], "900 K": [-557, -360, -174, null]}, "seebeck_coefficient_with_scattering_by_density_of_states_microvolt_per_K": {"300 K": [-369, -181, -49, null], "600 K": [-457, -263, -95, null], "900 K": [-509, -312, -132, null]}, "seebeck_coefficient_by_axis_microvolt_per_K": {"best conducting": {"300 K": [null, null, null, null], "600 K": [null, null, -131, null], "900 K": [null, -359, -174, null]}, "second": {"300 K": [null, null, null, null], "600 K": [null, null, -131, null], "900 K": [-557, -360, -174, null]}, "third": {"300 K": [-414, -222, -73, null], "600 K": [-504, -308, -131, null], "900 K": [-556, -359, -174, null]}}, "conductivity_over_relaxation_time_1e18_per_ohm_m_s": {"300 K": [null, null, 5.1, null], "600 K": [0.051, 0.51, 5.0, null], "900 K": [0.05, 0.5, 4.9, null]}, "conductivity_over_relaxation_time_by_axis_1e18_per_ohm_m_s": {"best conducting": {"300 K": [null, null, null, null], "600 K": [null, null, 5.5, null], "900 K": [null, 0.55, 5.4, null]}, "second": {"300 K": [null, null, 5.2, null], "600 K": [null, null, 5.1, null], "900 K": [0.051, 0.51, 5.0, null]}, "third": {"300 K": [0.045, 0.45, 4.4, null], "600 K": [0.044, 0.44, 4.3, null], "900 K": [0.043, 0.43, 4.2, null]}}, "fermi_level_above_the_conduction_band_bottom_eV": {"300 K": [-0.06, 0.01, 0.14, null], "600 K": [-0.17, -0.05, 0.12, null], "900 K": [-0.31, -0.12, 0.1, null]}, "conductivity_mass_in_electron_masses": {"300 K": [null, null, 0.56, null], "600 K": [0.55, 0.55, 0.57, null], "900 K": [0.56, 0.57, 0.58, null]}, "seebeck_mass_in_electron_masses": {"300 K": [0.54, 0.54, 0.54, null], "600 K": [0.54, 0.54, 0.54, null], "900 K": [0.54, 0.54, 0.55, null]}, "highest_power_factor_over_relaxation_time_1e10_W_per_m_K2_s": {"300 K": null, "600 K": 8.5, "900 K": 15}, "doping_at_that_power_factor_per_cm3": {"300 K": null, "600 K": 9e+19, "900 K": 2e+20}, "seebeck_coefficient_at_that_power_factor_microvolt_per_K": {"300 K": null, "600 K": -136, "900 K": -134}, "gap_of_these_bands_eV": 2.9}, "ground_state": {"method": "r²SCAN", "program": "dft", "energy_above_hull_meV_per_atom": 0, "magnetic_order": "none"}, "notes_on_the_results": {"notes": ["The bands have a gap of 2.90 eV, against a gap of 2.94 eV without spin–orbit coupling.", "Within 0.3 eV of their bottom, the conduction bands have minima at Γ (one valley).", "The sums count the calculated bands' states within 1.2 eV of the band edges, with BoltzTraP2's limit on the Fermi function's argument (fd._FD_XMAX) set to 60. For the second set, our script finds the mean squared velocity at each energy in bins of 0.005 meV, on up to eight randomly shifted k-meshes.", "BoltzTraP2 interpolated the bands from 648 k-points that symmetry leaves distinct, and misses further points near the edges by about 1 meV. The crystal's lattice planes lie up to 8.2 Å apart, so each k-point near a band edge was put on a line of 12 across the zone, at right angles to those planes. As a check, the sums were repeated with lines of half as many, and with a Fourier series that is smoother from one line to the next, each time with other random shifts. That changes the given tables of Seebeck coefficients and conductivities by 5% or less, with a coefficient's size taken as at least 86 μV/K and at most 500. Any that it changes by over 5%, or doesn't give, is null, as is an axis's coefficient wherever its conductivity is. So is any mass or power factor that rests on one, or itself changes by over 10%, or whose best doping isn't settled.", "A Seebeck coefficient is also null where the Fermi level would lie over 0.5 eV beyond the gap, which wasn't calculated."]}, "run_times": {"this_property": ["r²SCAN+SOC single point with band energies, 3 runs (24 atoms, 36 k-points): from 30 s (bands at 42 k-points) to 2.2 min (bands at 128 k-points) on 16 vCPUs, summing to 3.2 min.", "r²SCAN+SOC single point with band energies, 3 runs (24 atoms, 36 k-points, bands at 163 k-points): 2.6 to 5.6 min each on 16 vCPUs (Intel Xeon), summing to 13 min.", "BoltzTraP2, band interpolation and Boltzmann transport, 3 runs (24 atoms, 30 bands): from 35 s to 42 s (both of those: 648 irreducible k-points) on 4 vCPUs (AMD EPYC), summing to 1.9 min.", "BoltzTraP2, band interpolation and search for valleys (24 atoms, 30 bands, 165 irreducible k-points): 4 s on 4 vCPUs (AMD EPYC).", "Together these used 4.6 vCPU-hours."]}}